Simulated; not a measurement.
{"formula": "ScMg2Pt", "space_group": "Cmcm", "property": "electric field gradients and quadrupole couplings", "method": {"name": "r²SCAN", "program": "dft", "known_error": "These runs use's own PAW data, which differ from the ground state's."}, "notes": ["The gradients are for atoms at rest. Vzz is the tensor's principal value of largest size. A coupling is the size of eQVzz/h, for the isotope's tabulated quadrupole moment Q (Stone, IAEA, INDC(NDS)-0833, 2021).", "Spin–orbit coupling is left out, which can move the gradients at and beside Pt. In our tests it moved some heavy elements' by next to nothing, and Bi's in Bi₂Se₃ by over half.", "We haven't compared a gradient at Pt with measurement, so the known error doesn't cover it."], "caution": "Some of these results are doubtful; see the notes after them.", "values": {"sites": {"Sc": {"Vzz_1e21_V_per_m2": 5.3, "asymmetry": 0.46, "isotope": "45Sc", "quadrupole_coupling_size_MHz": 28.2, "highest_NQR_line_MHz": 5.91}, "Mg": {"Vzz_1e21_V_per_m2": -1.47, "asymmetry": 0.81, "isotope": "25Mg", "quadrupole_coupling_size_MHz": 7.05, "highest_NQR_line_MHz": 1.93}, "Pt": {"Vzz_1e21_V_per_m2": -6.71, "asymmetry": 0.06, "Vzz_axis": "along c"}}}, "structure": {"cell": {"a": 4.077, "b": 9.488, "c": 8.261}, "sites": [["Sc", "4c", 0, 0.0569, 0.25], ["Mg", "8f", 0, 0.3508, 0.0585], ["Pt", "4c", 0, 0.7519, 0.25]], "relaxed_in": "r²SCAN", "starting_structure": "a calculated one from the Alexandria database"}, "ground_state": {"method": "r²SCAN", "program": "dft", "energy_above_hull_meV_per_atom": 19, "magnetic_order": "none"}, "notes_on_the_results": {"notes": ["By Löwdin's projections in the DFT code, Pt's d orbitals hold 9.31 electrons, and dxy + dx²−y² − (dxz + dyz)/2 − dz² is −0.07, with z along the axis of Vzz. These counts move charge from anions to cations, so they compare only between sites with like neighbours, and to about 0.03 electron. A positive imbalance makes Vzz more positive, but uneven p orbitals, which aren't counted, often outweigh it.", "The gradient at Pt is what is left of large parts that cancel.", "At Sc and Mg, a coarser mesh of k-points may change the gradient by up to a quarter, or by 0.04 × 10²¹ V/m² where it is small.", "Where the asymmetry is near 1, Vzz's sign and axis say little."]}, "run_times": {"this_property": ["r²SCAN single point with electric field gradients (8 atoms, 2,520 k-points): 2.3 min on 4 vCPUs (Intel Xeon).", "r²SCAN single point with electric field gradients on a coarser k-mesh as a check (8 atoms, 1,176 k-points): 37 s on 4 vCPUs (Intel Xeon).", "r²SCAN single point (8 atoms, 576 k-points): 33 s on 4 vCPUs (AMD EPYC).", "Together these used 14 vCPU-minutes."]}}